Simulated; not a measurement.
{"formula": "C11H11NO4", "space_group": "P2_1", "property": "relaxed structure and formation energy", "method": {"name": "r²SCAN+rVV10", "program": "dft", "known_error": "On molecular and organic crystals with hydrogen in our tests, none with a Hubbard U, it put 14 formation energies 0.1 eV per atom below their measured enthalpies, and made volumes 5% too small, on average. Its competing phases and elements may have used any of our builds. Put on one zero, their energies agreed within 0.13 meV per atom in nine of ten, but about one magnetic run in fifty ended in another state."}, "notes": ["The hull is built from a list of measured and predicted phases of these elements, in the same method. Most of those were relaxed by a learned potential and then loosely by DFT, which in a few left the potential's cell as it was.", "The formation energy leaves out zero-point energy, which matters with so much hydrogen, and in our tests those of compounds rich in N–H bonds lay 0.06 to 0.19 eV per atom below their measured enthalpies.", "The cohesive energy is relative to free atoms, and not to free molecules.", "An organic compound can lie far above the hull and still keep, since its bonds change only over high barriers.", "The groups are judged by their atoms' distances, and leave out bonds to metals.", "A label such as C1 counts that element's sites, in the structure's order.", "The formation energy is relative to graphite, H₂ molecules, O₂ molecules and N₂ molecules.", "Our list of phases has no other structure of this formula, so none was compared.", "In a crystal of molecules, the gap in r²SCAN+rVV10 was typically 35 to 45% narrower than by G₀W₀ in our tests."], "structure": {"cell": {"a": 8.059, "b": 5.922, "c": 10.663, "beta": 107.33}, "sites": [["C", "2a", 0.0227, 0, 0.3275], ["C", "2a", 0.0277, 0.2263, 0.159], ["C", "2a", 0.1124, 0.3584, 0.2872], ["C", "2a", 0.1603, 0.7954, 0.9058], ["C", "2a", 0.3059, 0.3915, 0.3132], ["C", "2a", 0.3417, 0.1009, -0.0011], ["C", "2a", 0.3633, 0.593, 0.2723], ["C", "2a", 0.3417, 0.9579, 0.657], ["C", "2a", 0.4264, 0.2239, 0.3701], ["C", "2a", 0.398, 0.7569, 0.6158], ["C", "2a", 0.461, 0.1267, 0.7122], ["H", "2a", 0.05, 0.5224, 0.2846], ["H", "2a", 0.0599, 0.2518, 0.4691], ["H", "2a", 0.1, 0.2402, 0.0881], ["H", "2a", 0.2051, 0.9851, 0.6452], ["H", "2a", 0.2694, 0.7237, 0.2286], ["H", "2a", 0.3282, 0.2835, -0.0069], ["H", "2a", 0.3049, 0.6258, 0.5716], ["H", "2a", 0.3845, 0.0681, 0.4049], ["H", "2a", 0.3886, 0.044, 0.1006], ["H", "2a", 0.4289, 0.0428, 0.9455], ["H", "2a", 0.4163, 0.2843, 0.7428], ["O", "2a", 0.0287, 0.9963, 0.2005], ["O", "2a", 0.0149, 0.3315, 0.621], ["O", "2a", 0.1685, 0.0126, 0.9379], ["O", "2a", 0.2828, 0.6693, 0.9244], ["N", "2a", 0.0649, 0.2068, 0.3779]], "relaxed_in": "r²SCAN+rVV10", "before_relaxation": {"source": "a measured one from the Crystallography Open Database", "space_group": "P2_1", "cell": {"a": 8.298, "b": 5.894, "c": 11.077, "beta": 108.43}, "sites": [["C", "2a", 0.0085, 0, 0.3302], ["C", "2a", 0.0114, 0.2161, 0.1617], ["C", "2a", 0.0975, 0.3554, 0.2843], ["C", "2a", 0.1698, 0.7932, 0.9041], ["C", "2a", 0.2871, 0.3887, 0.3093], ["C", "2a", 0.336, 0.1079, 0.0034], ["C", "2a", 0.3423, 0.5866, 0.2675], ["C", "2a", 0.3705, 0.9536, 0.6594], ["C", "2a", 0.4049, 0.2227, 0.3678], ["C", "2a", 0.4241, 0.7551, 0.6175], ["C", "2a", 0.4869, 0.1194, 0.7165], ["H", "2a", 0.0401, 0.5059, 0.2795], ["H", "2a", 0.057, 0.2539, 0.4504], ["H", "2a", 0.0799, 0.2239, 0.1021], ["H", "2a", 0.2534, 0.9757, 0.6489], ["H", "2a", 0.2624, 0.7008, 0.2276], ["H", "2a", 0.3235, 0.2732, 0.0033], ["H", "2a", 0.3438, 0.6407, 0.5785], ["H", "2a", 0.3685, 0.0871, 0.3977], ["H", "2a", 0.3858, 0.0543, 0.0911], ["H", "2a", 0.4104, 0.0663, 0.9537], ["H", "2a", 0.45, 0.256, 0.7449], ["O", "2a", 0.0067, 0.9879, 0.2063], ["O", "2a", 0.0263, 0.3356, 0.6167], ["O", "2a", 0.1699, 0.0037, 0.9473], ["O", "2a", 0.2929, 0.6824, 0.9123], ["N", "2a", 0.0534, 0.2096, 0.3748]]}}, "values": {"formation_energy_eV_per_atom": -0.325, "energy_above_hull_meV_per_atom": 205, "cohesive_energy_eV_per_atom": 5.02, "band_gap_eV": 4.53, "gap_is_direct": false, "least_direct_gap_eV": 4.58, "density_g_per_cm3": 1.51, "volume_Å3_per_atom": 9.0, "magnetic_order": "none", "covalent_groups_of_non_metals_per_formula_unit": {"C11H11NO4": 1}, "dimensions_of_bonding": 0, "is_polar": true, "nearest_neighbours_Å": {"H–N": 1.02, "C–H": 1.08, "C–O": 1.21, "C–C": 1.39}, "neighbours": {"C1": "2 O at 1.22 and 1.37 Å and 1 N at 1.34 Å", "C2": "1 H at 1.09 Å, 1 O at 1.43 Å and 2 C at 1.52 and 1.55 Å", "C3": "1 H at 1.09 Å, 1 N at 1.45 Å and 2 C at 1.51 and 1.55 Å", "C4": "2 O at 1.21 and 1.33 Å (126° apart) and 1 C at 1.52 Å", "C5": "3 C (1 at 1.39, 1 at 1.40 and 1 at 1.51 Å)", "C6": "3 H (1 at 1.08 and 2 at 1.09 Å) and 1 O at 1.45 Å", "C7, C8, C9, C10 and C11": "1 H at 1.08 to 1.09 Å and 2 C at 1.39 to 1.40 Å (C–C–C 120°)", "H1, H3, H4, H5, H6, H7, H8, H9, H10 and H11": "1 C at 1.08 to 1.09 Å", "H2": "1 N at 1.02 Å, facing 1 O at 1.82 Å (N–H···O 171°)", "O1 and O3": "2 C at 1.33 to 1.45 Å (107 to 116° apart)", "O2 and O4": "1 C at 1.21 to 1.22 Å", "N": "1 H at 1.02 Å and 2 C at 1.34 and 1.45 Å (C–N–C 113°)"}, "lowest_mixture_of_other_formulas": [{"formula": "C", "share_of_atoms": 0.407}, {"formula": "H2O", "space_group": "R-3", "share_of_atoms": 0.333, "formation_energy_eV_per_atom": -1.067, "structure_is_from": "the Materials Project"}, {"formula": "NH3·H2O", "space_group": "Pbca", "share_of_atoms": 0.259, "formation_energy_eV_per_atom": -0.675}], "energy_above_that_mixture_meV_per_atom": 205}, "measured": ["Measured at 123 K: a = 8.298 Å, b = 5.894 Å, c = 11.077 Å and β = 108.43° (Journal of Organic Chemistry, 2011; COD 4025984). The relaxed volume is 5.5% smaller. In the measured cell, the relaxed fractional coordinates put every atom but H within 0.24 Å of its measured place, and every H within 0.40 Å. A measured place of H is often rough, above all where it was found with X-rays, which hardly see H and put it too near the atom that it is bonded to."], "notes_on_the_results": {"notes": ["DFT reaches this structure both by itself and after a learned potential has taken the relaxation's first steps. No distortion of lower symmetry was looked for, except any that an order of spins or orbitals brings, so the crystal may be unstable against one.", "Its volume ends 5% smaller than in the measured structure from which it began. The calculation leaves out thermal and zero-point expansion.", "The strongest bonds, judged by their lengths, form separate C₁₁H₁₁O₄N groups, and the shortest contact between those is H–O at 1.82 Å. Between atoms other than H it is O–N at 2.84 Å.", "No moments survive from a start with parallel spins.", "The band gap is indirect, from Γ to the zone-boundary point k = (0.5, 0, 0). The least direct gap lies at the zone-boundary point k = (0.5, 0, 0). Here k is in the reciprocal axes of the conventional cell."]}, "run_times": {"relaxation_and_ground_state": ["The learned potential PET-MAD, first guess at the structure, which DFT may not use (54 atoms): 38 s on 4 vCPUs (AMD EPYC).", "r²SCAN+rVV10 single point, 2 runs (54 atoms, spin-polarised): 9 s (18 k-points) and 9 s (24 k-points) on 16 vCPUs (AMD EPYC).", "r²SCAN+rVV10 relaxation, 5 runs (54 atoms): from 6 s (24 k-points, 2 steps) to 71 s (18 k-points, 18 steps) on 16 vCPUs, summing to 2.3 min.", "r²SCAN+rVV10 single point with band energies, 2 runs (54 atoms, 24 k-points): 15 s (bands at 60 k-points) and 28 s (bands at 36 k-points) on 16 vCPUs.", "Together these used 56 vCPU-minutes."]}}